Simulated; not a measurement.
{"series": "Loss of F from AlFₙMe₃₋ₙ as a radical, in the gas", "what_changes": "the number of F ligands, n", "about": "These values are gathered from the members' own records, and the series may have further members that aren't given here. A pair of members is compared in the methods that have both. The methods disagree on it if two put it in opposite orders, each by more than any stated margin, and it's otherwise too close to tell if one is within that margin. Signs are counted likewise. A percentage is null where the mean size is within the margin. Agreement between methods doesn't show that they're right.", "quantities": [{"quantity": "the reaction's enthalpy at 298 K, in kJ/mol", "methods_and_checks": ["Single points, in Gaussian bases, on PBE0-D3(BJ) structures, with shared vibrational and spin–orbit terms. CCSD(T) is in a triple-zeta basis, with MP2's correction to quadruple zeta. A member may never have been made. The check that follows covers only the members that are marked as within it. On 36 measured main-group bond enthalpies (nearly all to H, halogens or alkyls, and none of them to Ga or In), ωB97M-V is off by a mean of 10 kJ/mol (3.1%), and passes the marks that were set beforehand."], "members": [{"member": "AlMe2F", "ωB97M-V": 675.6, "PBE0-D3(BJ)": 644.7, "r²SCAN-D4": 657.4, "ωB97M(2)": 668.8, "CCSD(T)": 672.9}, {"member": "AlMeF2", "ωB97M-V": 662.8, "PBE0-D3(BJ)": 634.1, "r²SCAN-D4": 646.7, "ωB97M(2)": 656.1, "CCSD(T)": 663.9}, {"member": "AlF3", "ωB97M-V": 644.4, "PBE0-D3(BJ)": 616.8, "r²SCAN-D4": 629.1, "ωB97M(2)": 632.5, "CCSD(T)": 647.5}], "agreement": {"margin": 4.0, "all methods": {"on_each_member's_sign": {"agree": 3, "disagree": 0}, "on_each_pair's_order": {"agree": 3, "disagree": 0}}, "PBE0-D3(BJ) against ωB97M-V": {"on_each_member's_sign": {"agree": 3, "disagree": 0}, "on_each_pair's_order": {"agree": 3, "disagree": 0}, "mean_difference": -29.1, "mean_absolute_difference_as_percent_of_the_mean_size": 4.4, "mean_absolute_difference_in_changes_between_members_as_percent_of_their_mean_size": 10.6}, "r²SCAN-D4 against ωB97M-V": {"on_each_member's_sign": {"agree": 3, "disagree": 0}, "on_each_pair's_order": {"agree": 3, "disagree": 0}, "mean_difference": -16.5, "mean_absolute_difference_as_percent_of_the_mean_size": 2.5, "mean_absolute_difference_in_changes_between_members_as_percent_of_their_mean_size": 9.3}, "ωB97M(2) against ωB97M-V": {"on_each_member's_sign": {"agree": 3, "disagree": 0}, "on_each_pair's_order": {"agree": 3, "disagree": 0}, "mean_difference": -8.47, "mean_absolute_difference_as_percent_of_the_mean_size": 1.3, "mean_absolute_difference_in_changes_between_members_as_percent_of_their_mean_size": 16.7}, "CCSD(T) against ωB97M-V": {"on_each_member's_sign": {"agree": 3, "disagree": 0}, "on_each_pair's_order": {"agree": 3, "disagree": 0}, "mean_difference": 0.5, "mean_absolute_difference_as_percent_of_the_mean_size": 0.3, "mean_absolute_difference_in_changes_between_members_as_percent_of_their_mean_size": 18.6}}}, {"quantity": "the length of the bond that breaks, in Å", "methods_and_checks": ["Relaxed in PBE0-D3(BJ), in the DFT code. On 33 measured gas-phase bond lengths, PBE0-D3(BJ) is off by a mean of 0.009 Å (0.5%), and passes the marks that were set beforehand."], "members": [{"member": "AlMe2F", "PBE0-D3(BJ)": 1.659}, {"member": "AlMeF2", "PBE0-D3(BJ)": 1.644}, {"member": "AlF3", "PBE0-D3(BJ)": 1.629}]}]}